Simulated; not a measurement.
{"formula": "Cs2CoPt2Se4", "space_group": "Fmmm", "property": "electric field gradients and quadrupole couplings", "method": {"name": "r²SCAN+rVV10", "program": "dft", "known_error": "In our tests on 74 crystals, none a known magnet or with a U, 83 quadrupole couplings lay typically 10% from the measured ones, but small ones can be far off, and in four salts with nearly degenerate d orbitals Fe's Mössbauer splittings were mostly 1.6 to 3 times too large."}, "notes": ["The gradients are for atoms at rest. Vzz is the tensor's principal value of largest size. A coupling is the size of eQVzz/h, for the isotope's tabulated quadrupole moment Q (Stone, IAEA, INDC(NDS)-0833, 2021).", "Spin–orbit coupling is left out, which can move the gradients at and beside Pt. In our tests it moved some heavy elements' by next to nothing, and Bi's in Bi₂Se₃ by over half.", "The gradients are those of the magnetic state, whose order, uneven filling of the orbitals or slight distortion can give a site a gradient or an asymmetry that the structure's symmetry forbids. Where it makes a site's atoms differ, the largest is given. An NQR line leaves out the hyperfine field of that order, which would split it.", "The remaining notes are on the crystal's structure and ground state.", "r²SCAN's large moments can open a gap in a chalcogenide or pnictide of Fe, Co or Ni that is really a metal, as FeSe is, though a real gap may also be over twice as wide.", "r²SCAN+rVV10 can choose the wrong magnetic order, or give one to a crystal that really has none."], "caution": "The crystal's structure or ground state is in some doubt; see the notes after the results.", "structure": {"cell": {"a": 6.671, "b": 10.647, "c": 14.231}, "sites": [["Cs", "8i", 0, 0, 0.3467], ["Co", "4a", 0, 0, 0], ["Pt", "8e", 0.25, 0.25, 0], ["Se", "16m", 0, 0.1651, 0.111]], "relaxed_in": "r²SCAN+rVV10", "starting_structure": "a calculated one, made by putting other elements into a structure from the Materials Project or the Crystallography Open Database and relaxing it with the learned potential PET-OMat"}, "values": {"sites": {"Cs": {"Vzz_1e21_V_per_m2": -7.16, "asymmetry": 0.08, "isotope": "133Cs", "quadrupole_coupling_size_MHz": 0.594, "highest_NQR_line_MHz": 0.127}, "Co": {"Vzz_1e21_V_per_m2": 11.2, "asymmetry": 0.3, "Vzz_axis": "at 51° to its shortest bond (to Se)", "isotope": "59Co", "quadrupole_coupling_size_MHz": 113, "highest_NQR_line_MHz": 24.1}, "Pt": {"Vzz_1e21_V_per_m2": null}, "Se": {"Vzz_1e21_V_per_m2": -11.8, "asymmetry": 0.79}}}, "ground_state": {"method": "r²SCAN+rVV10", "program": "dft", "energy_above_hull_meV_per_atom": 34, "magnetic_order": "antiferromagnetic"}, "notes_on_the_results": {"notes": ["In 10²¹ V/m², Vzz comes out as −7.72 (asymmetry 0.54) at Pt. That isn't given as a value, since it's what is left of large parts that cancel, on which our codes have disagreed.", "By Löwdin's projections, Co's d orbitals hold 7.79 electrons, and dxy + dx²−y² − (dxz + dyz)/2 − dz² is +0.47, with z along the axis of Vzz. These counts move charge from anions to cations, so they compare only between sites with like neighbours, and to about 0.03 electron. A positive imbalance makes Vzz more positive, but uneven p orbitals, which aren't counted, often outweigh it.", "The remaining notes are on the crystal's structure and ground state.", "In its magnetic order, a distortion strains the crystal by up to 2.4% and shifts atoms by up to 0.04 Å, which is averaged out in the structure that is given."]}, "run_times": {"this_property": ["r²SCAN+rVV10 single point with electric field gradients (18 atoms, 90 k-points, spin-polarised): 1.8 min on 16 vCPUs (Intel Xeon).", "r²SCAN+rVV10 single point (18 atoms, 90 k-points, spin-polarised): 2.2 min on 16 vCPUs (Intel Xeon).", "Together these used 64 vCPU-minutes."]}}